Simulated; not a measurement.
{"step": "CH3N* → CH3* + N*", "face": "tetragonal WSi₂(112)", "about": "Part of a network of reactions for the thermal atomic layer deposition of WSi2 on itself. The slab was cut from the crystal at rev-vdW-DF2's lattice (a = 3.226, c = 7.858 Å), and is 8.4 Å thick, with its lowest 57% of atoms held and Si outermost. In rev-vdW-DF2 it had the lowest surface energy of 19 endings of 9 low-index faces that aren't polar, each in its smallest cell, at chemical potentials midway between those of the film's equilibria with its two neighbouring solids. In rev-vdW-DF2's tests of this slab with Cl, CO and an adatom, a finer k-mesh than the energies' moved an energy of adsorption by up to 0.005 eV (0.3%), a wider cell (where the site was the same) by 0.04 eV (2.4%), and more held layers by 0.09 eV (5.5%), where the percentages are of those energies' mean size. Its outer atoms shift off their symmetric places, in patterns that lie within 0.02 eV a cell of one another. The film is taken to be this form of the crystal, though it may grow in another, or be amorphous.", "method": "Plane-wave PAW DFT in our DFT code. rev-vdW-DF2 made the structures and vibrations, from starts that learned potentials proposed, and r²SCAN+rVV10, optB88-vdW and RPBE are single points on those structures. optB88-vdW is close kin to rev-vdW-DF2, so their agreement shows little, and RPBE has no dispersion, so it binds large fragments too weakly. A star marks what is adsorbed. Each fragment is alone in its cell on a clean face, where a film that grows is crowded and rough. Energies are electronic, with no zero-point energy unless they say so. The slab is W24Si60, with its lowest 48 atoms held, in a cell of 1.24 nm² by 25 Å, with a dipole correction. Its k-mesh is 2×2 shifted for structures and 3×3 for energies, which are extrapolated from a Gaussian smearing of 0.2 eV. Each energy had a search for lower electronic states. rev-vdW-DF2's also tested for a magnet, and the other methods have spin only where it found one. Wavenumbers are with the slab held still, so by the reduced mass the stretch of a bond to one of its atoms is too low, by up to about half where that atom is much the lighter. Reactants and products are each at their lowest found, and apart, from runs that aren't among those timed here. Atoms count as bonded within 1.22 times the sum of their covalent radii plus 0.1 Å, and hollows of different stacking aren't told apart.", "search": "The learned potential PET-MAD began 18 scans and 40 guesses with the bonds half made, and refined the lowest, which it also tried at 24 other places. Another learned potential climbed from 32 copies of the lowest tops. DFT tried 4 of the lowest paths, and a lower one may exist. Moves between sites and conformers are taken to be faster than the step. One calculator jumped between all these structures, which is the likely cause of any warning on its trajectory's energy.", "known_errors": ["Against 15 barriers of small molecules on Ru, Rh, Ir and NiAl, derived from measurements (three are those of functionals that match molecular beams, one of them RPBE), the mean absolute error was 0.41 eV (46% of the mean size) in rev-vdW-DF2, 0.50 (55%) in r²SCAN+rVV10, 0.35 (39%) in optB88-vdW and 0.16 (18%) in RPBE. On average rev-vdW-DF2 put the 7 from the gas 0.56 eV (77%) too low, the 5 splittings on the surface 0.29 eV (31%) too low and the 3 recombinations 0.28 eV (22%) too high. In rev-vdW-DF2, 29 differences between them of over 0.2 eV (0.87 on average) were 58% off, and 86% had the right sign. So rev-vdW-DF2 missed our pass mark (0.2 eV and 25%, with differences under 50% off and 85% right in sign). RPBE met it. Trends between faces are barely tested. No measured case had a halogen, a precursor or a large ligand, or was on Mo or a silicide.", "A random 162 steps were searched again on PET-MAD alone, about three times as hard and from another seed. In rev-vdW-DF2 its top was over 0.1 eV lower (about 14% of a typical barrier) in 24, and that much higher in 11. Only 10 of the lower ones were converged saddles that lead to the products, and those were at most 0.5 eV lower.", "As a test of the program alone, VASP made r²SCAN+rVV10 single points on the same structures for 1099 steps of smaller fragments without spin. Its barriers differed from our DFT code's by a mean 0.004 eV (0.6% of their mean size), and by at most 0.03."], "outcome": "The top is a saddle that was converged on DFT's forces, with a negative curvature along its mode. DFT relaxations from its two sides gave the structures before and after it. Those could stop at 0.05 eV/Å, so either may be a shelf and no true minimum.", "top_above_the_reactants_eV": {"rev-vdW-DF2": 1.97, "r²SCAN+rVV10": 2.11, "optB88-vdW": 1.95, "RPBE": 1.87, "range": "0.24 eV, 12% of their mean size (0.16 eV without RPBE)"}, "reaction_energy_eV": {"rev-vdW-DF2": -0.79, "r²SCAN+rVV10": -0.93, "optB88-vdW": -0.83, "RPBE": -0.97, "range": "0.18 eV, 20% of their mean size (0.14 eV without RPBE)", "signs": "agree"}, "rates": {"about": "By transition-state theory, at kT/h over the highest in free energy of the top and the two sides, with no tunnelling, diffusion or count of equivalent paths. Where two fragments meet, a constant is per site, and is to be multiplied by both coverages. The adsorbate's atoms vibrate harmonically on a rigid slab, with imaginary modes and those under 50 cm⁻¹ raised to that, which understates the entropy of what is loosely bound.", "°C": [200, 300, 400], "forward": {"rev-vdW-DF2_zero_point_change_to_the_top_eV": -0.13, "rev-vdW-DF2_prefactor_over_the_top_at_300_°C_per_s": "5.2e+13", "log10_rate_constant_per_s": {"rev-vdW-DF2": [-6.1, -2.5, 0.0], "r²SCAN+rVV10": [-7.5, -3.7, -1.0], "optB88-vdW": [-5.8, -2.3, 0.2], "RPBE": [-4.9, -1.6, 0.8], "range": [2.6, 2.1, 1.8], "range_without_RPBE": [1.7, 1.4, 1.2]}}, "backward": {"rev-vdW-DF2_zero_point_change_to_the_top_eV": -0.04, "rev-vdW-DF2_prefactor_over_the_top_at_300_°C_per_s": "1.5e+13", "log10_rate_constant_per_s": {"rev-vdW-DF2": [-15.8, -10.7, -7.1], "r²SCAN+rVV10": [-18.7, -13.1, -9.2], "optB88-vdW": [-16.0, -10.9, -7.3], "RPBE": [-16.6, -11.4, -7.7], "range": [2.9, 2.4, 2.1], "range_without_RPBE": [2.9, 2.4, 2.1]}}}, "in_rev-vdW-DF2": {"apart": {"CH3N*": "N to 2 Si and 1 W", "CH3*": "C to 1 Si", "N*": "N to 2 Si and 1 W"}, "along_the_path": {"before": {"eV_against_the_top_on_the_structures_mesh": -1.98, "parting_C1–N5_Å": 1.48, "bonded": "N to 2 Si and 1 W"}, "top": {"eV_against_the_top_on_the_structures_mesh": 0.0, "parting_C1–N5_Å": 2.05, "bonded": "C to 1 Si; N to 2 Si and 1 W"}, "after": {"eV_against_the_top_on_the_structures_mesh": -2.59, "parting_C1–N5_Å": 2.93, "bonded": "C to 1 Si; N to 2 Si and 1 W"}}, "at_the_top": {"bonds_to_the_slab_Å": {"C1–Si(s)": [2.37], "N5–Si(s)": [1.76, 1.8], "N5–W(s)": [2.12]}, "own_bonds_Å": {"C1–H2": 1.09, "C1–H3": 1.09, "C1–H4": 1.09}, "bader_charge_e": -1.73, "bader_charges_e": {"C1": -0.1, "H2": 0.06, "H3": 0.07, "H4": 0.05, "N5": -1.8}, "work_function_eV": {"clean": 4.63, "with_it": 4.26}, "d_band_centre_of_the_bonded_atoms_when_clean_eV": -0.31, "largest_move_of_a_slab_atom_Å": 0.41, "wavenumbers_cm-1": "578i 70 103 229 281 426 613 720 768 1071 1351 1396 2972 3105 3117", "structure_Å": "C1 0.00 0.00 2.24; H2 0.47 -0.97 2.42; H3 -1.04 0.03 2.55; H4 0.57 0.87 2.58; N5 -0.77 0.07 0.34; Si(s) 1.01 0.16 0.10; W(s) -0.84 -1.40 -1.19; Si(s) -1.78 1.25 -0.49"}}, "run_times": ["a search for a fragment's poses with the learned potential PET-MAD (89 atoms): 194 s on 16 vCPUs (AMD EPYC).", "a search for a step's saddles with the learned potential PET-MAD (89 atoms): 1,101 s on 16 vCPUs (Intel Xeon).", "rev-vdW-DF2 search for a saddle and its ends in our DFT code, with the learned potential PET-MAD choosing the steps, 2 runs (89 atoms): 505 to 809 s each on 16 vCPUs (AMD EPYC).", "rev-vdW-DF2 relaxation of a slab in our DFT code (84 atoms): 26 s on 16 vCPUs (AMD EPYC).", "rev-vdW-DF2 single point on a slab in our DFT code, with a search for lower electronic states, 3 runs (84 to 89 atoms): 16 to 200 s each on 16 vCPUs (AMD EPYC).", "r²SCAN+rVV10 single point on a slab in our DFT code, with a search for lower electronic states, 2 runs (84 to 89 atoms): 82 to 135 s each on 16 vCPUs (AMD EPYC).", "optB88-vdW single point on a slab in our DFT code, with a search for lower electronic states, 2 runs (84 to 89 atoms): 29 to 56 s each on 16 vCPUs (AMD EPYC).", "RPBE single point on a slab in our DFT code, with a search for lower electronic states, 2 runs (84 to 89 atoms): 19 to 54 s each on 16 vCPUs (AMD EPYC).", "searches for saddles and their ends with a learned potential, and not DFT (89 atoms): 12 s on one shared H100.", "rev-vdW-DF2 force constants of an adsorbate by finite differences in our DFT code (89 atoms): 301 s on 16 vCPUs (AMD EPYC)."]}